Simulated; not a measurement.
{"subject": "A step of wet etching: the Si–O bond of Si(OH)₂F–OSi(OH)₃, attacked in water by F⁻, with 1 further water molecule", "context": "The cluster is a free molecule that stands for one site of SiO₂, with no lattice to hold it. The etchant is met in ammonium fluoride and buffered HF. Clusters and etchants are crossed systematically, so this needn't be a workable etch, and one step's rate isn't a film's etch rate.", "cluster_smiles": "O[Si](O)(O)[O:2][Si:1](O)(O)F", "etchant_smiles": "[F-:3]", "numbered_atoms": "1 is the centre, 2 leaves it, and 3 or an atom like it attacks. Protons on N, O, S and halogens are free to move, so the names are of the starting forms.", "total_charge": -1, "method": {"search": "A learned potential (OrbMol-v2), with a correction for the solvent that we fitted to DFT, searched at random for the complexes, intermediates and saddles, with protons passing directly or by way of the other molecules. It kept only paths on which the named etchant breaks the named bond, though a water may bind the centre too, and which leave the cluster's other bonds whole. So an attack by another of the molecules, on another bond or on a capping group may be faster. Most of that search ran on a quicker network that we taught to copy the potential, which then refined the lowest. All structures are closed shells, so no path by way of radicals, or of the solid's own electrons and holes, was searched.", "structures_and_vibrations": "B3LYP-D4 in PySCF, in a C-PCM continuum of water with SMD's radii (but at least 2 Å for metals), then converged the lowest candidates, followed each saddle downhill to both its ends by relaxations in short steps, and gave the vibrations, by differences of its forces. Its basis is def2-SVP on H to F, and def2-TZVP on heavier atoms without the main groups' f functions, with diffuse functions on N, chalcogens and halogens. Every structure, vibration and energy here is from DFT or beyond. ", "energies": "Final energies are single points by PySCF, in the def2-TZVPD basis with density fitting, in SMD's continuum of water at 25 °C, with SMD18's radii for Br and I and at least 2 Å for each metal. Elements past Kr have def2's scalar-relativistic core potentials, and there is no other relativity, no spin–orbit coupling and no counterpoise correction. The second continuum is C-PCM, with 1.2 times the van der Waals radii (1.32 Å for H, and at least 2.4 Å for metals) and no surface tensions. The values in a vacuum are on the same structures. There most ions with two or more negative charges don't bind their last electrons, which only the basis holds in. CCSD(T) is a composite estimate of its basis limit in a vacuum, with ωB97M-V's solvation energy added: Hartree–Fock in quadruple zeta, MP2's correlation extrapolated from triple and quadruple zeta (both by PySCF), and Psi4's DLPNO-CCSD(T) less its local MP2 in triple zeta, with its normal cut-offs, but for a tight one on pairs and looser ones on triples. The bases are jun-cc-pV(n+d)Z for H, B to F and Al to Cl, cc-pwCVnZ for the d block, and aug-cc-pwCVnZ less its highest diffuse shell for the heavier p block, with core potentials from Cu on. The d block's outer cores and the heavier p block's d shells are correlated, and other cores are frozen. On 14 small reactions of ours, the local approximation was 0.014 eV (0.6% of their mean size) from canonical CCSD(T) on average, and at most 0.04 eV (3%), and bound every complex a little too weakly.", "charges_and_bond_orders": "Charges, Wiberg's bond orders (both in intrinsic atomic orbitals) and frontier levels are ωB97M-V's in SMD. Atoms are numbered by their lines in that point's own structure, and angles are in degrees.", "free_energies": "A free energy adds to each method's energy the zero-point and thermal terms of a rigid rotor and harmonic oscillator, with Grimme's free-rotor entropy for soft modes, at 1 mol/L. Each state is the lowest arrangement that was found for it, with no symmetry number or entropy of conformers, so values are for one bond. Changes of conformer and of hydrogen bonds, the moves of protons away from an intermediate's centre or within the reactants' and products' complexes, and a metal's uptake of water are all taken to be fast.", "barriers_and_rates": "The barrier is the largest rise in free energy along the path, from the separate reactants, their complex, or any intermediate that is reached before that rise's top. B3LYP-D4, with estimated thermal terms, judges which minima off the path are so reached. But where such a minimum seemed deep enough to raise the barrier, and its way in lay within about 30 kJ/mol of that top, ωB97M-V at 25 °C settles it for all methods. Every method's barrier is along the path that is lowest by ωB97M-V, which needn't be its own lowest. Rates are Eyring's, with no tunnelling or recrossing. The continuum is that of pure water at 25 °C at every temperature, which is a rough stand-in for a hot or concentrated bath, and its own entropy is counted in the energy. Bringing molecules together costs a gas's entropy here, so a barrier from the separate reactants probably grows too fast with temperature, by roughly 15 kJ/mol in 100 K, and these rates give no reliable activation energy."}, "known_errors": "These calculations missed their check against measurements, in every method. On 31 measured rates of molecules in water, ωB97M-V's barriers are 13 kJ/mol (17%) off on average, which is over a hundredfold in rate. It orders 49 of 53 clearly different pairs of molecules' rates rightly, but its differences are about as far off as the measured ones are large. Against 19 etch rates of Si, Ge and their compounds, each taken as one site's barrier, it's 27 kJ/mol (30%) off, and orders only 16 of 21 clear pairs rightly, so it doesn't predict selectivities. Its 22 activation energies are 30 kJ/mol (51%) too low on average. No molecule tested an oxidation, fluoride's attack on Si, or any bond of Si or Ge but Si–O, and nothing tested HfO₂, ZrO₂, a low-k film or any III–V compound but AlN. For Si–O bonds, ωB97M-V's barriers are 13 kJ/mol (19%) too high on average for four methylsiloxanes with H₃O⁺ and OH⁻, but 30 (30%) too low against six etch rates of silica. The continuum alone hydrates a small ion too weakly, so with few waters the separate reactants lie too high, by tens of kJ/mol where there are none, and the levels above them are too low. The barrier can still be much higher, with so little water to carry a proton or hydrate the group that leaves. In our own tests, three new searches in place of the one, with an earlier and less thorough way of following them up, moved 102 barriers by 4 kJ/mol (6%) on average, 13 of them by over 10, and by at most 26. Converging and vibrating the structures again in a triple-zeta basis on every atom moved 21 smaller cases' barriers by 1.2 kJ/mol (1.4%) on average, and by at most 4. The forces leave out the grid's response. Adding it, on a finer grid, moved 34 structures' free energies by 0.3 kJ/mol on average (0.4% of a typical barrier), and by at most 3.", "separate_reactants": {"about": "The zero of every level is the cluster alone at 1 mol/L, and the etchant together with its waters at 1 mol/L, each in the continuum.", "cluster": {"centre": "Si6", "centre's_charge": 2.04, "centre's_neighbours": [{"atoms": "Si6–O5", "group": "O(Si), which leaves", "length_ang": 1.609, "bond_order": 0.73, "charge": -1.03, "hydrogen_bonds_accepted": 0}, {"atoms": "Si6–O7", "group": "OH", "length_ang": 1.621, "bond_order": 0.78, "charge": -0.91, "hydrogen_bonds_accepted": 0, "angle_from_the_leaving_atom": 114}, {"atoms": "Si6–O8", "group": "OH", "length_ang": 1.618, "bond_order": 0.78, "charge": -0.91, "hydrogen_bonds_accepted": 0, "angle_from_the_leaving_atom": 109}, {"atoms": "Si6–F9", "group": "F", "length_ang": 1.608, "bond_order": 0.63, "charge": -0.58, "hydrogen_bonds_accepted": 0, "angle_from_the_leaving_atom": 106}], "highest_filled_eV": -11.588, "lowest_empty_eV": 0.46, "imaginary_modes_counted_as_real_per_cm": ["20i"]}, "etchant_with_its_waters": {"molecules": "F⁻ + H₂O", "highest_filled_eV": -10.599}}, "mechanism": "associative: the centre takes a new group, and the bond breaks afterwards", "lowest_path_found": [{"point": "the reactants' complex", "molecules": "Si₂H₅O₆F + F⁻ + H₂O", "free_energy_at_25_C_kJ_per_mol": {"ωB97M-V": -39.7, "PBE0-D3(BJ)": -44.5, "r²SCAN-D4": -51.1, "LC-ωPBE-D3(BJ)": -35.2, "CCSD(T)": -39.0, "ωB97M-V in C-PCM": -43.3}, "energy_without_thermal_terms_by_ωB97M-V_kJ_per_mol": -97.8, "centre": "Si6", "centre's_charge": 2.01, "centre's_neighbours": [{"atoms": "Si6–O5", "group": "O(Si), which leaves", "length_ang": 1.616, "bond_order": 0.73, "charge": -1.03, "hydrogen_bonds_accepted": 0}, {"atoms": "Si6–O7", "group": "OH", "length_ang": 1.627, "bond_order": 0.76, "charge": -0.91, "hydrogen_bonds_accepted": 0, "angle_from_the_leaving_atom": 112}, {"atoms": "Si6–O8", "group": "OH", "length_ang": 1.608, "bond_order": 0.82, "charge": -0.96, "hydrogen_bonds_accepted": 0, "angle_from_the_leaving_atom": 113}, {"atoms": "Si6–F9", "group": "F", "length_ang": 1.611, "bond_order": 0.61, "charge": -0.59, "hydrogen_bonds_accepted": 0, "angle_from_the_leaving_atom": 107}]}, {"point": "saddle 1", "what": "Between the two ends of its descents, Si6–F10 forms.", "unstable_mode_per_cm": "184i", "that_mode_mostly_changes": ["Si6–F10"], "free_energy_at_25_C_kJ_per_mol": {"ωB97M-V": -25.0, "PBE0-D3(BJ)": -19.6, "r²SCAN-D4": -30.8, "LC-ωPBE-D3(BJ)": -14.9, "CCSD(T)": -21.7, "ωB97M-V in C-PCM": -25.2}, "energy_without_thermal_terms_by_ωB97M-V_kJ_per_mol": -90.1, "centre": "Si6", "centre's_charge": 1.98, "centre's_neighbours": [{"atoms": "Si6–O5", "group": "O(Si), which leaves", "length_ang": 1.632, "bond_order": 0.71, "charge": -1.03, "hydrogen_bonds_accepted": 0}, {"atoms": "Si6–O7", "group": "OH", "length_ang": 1.64, "bond_order": 0.75, "charge": -0.91, "hydrogen_bonds_accepted": 0, "angle_from_the_leaving_atom": 117}, {"atoms": "Si6–O8", "group": "OH", "length_ang": 1.641, "bond_order": 0.75, "charge": -0.92, "hydrogen_bonds_accepted": 0, "angle_from_the_leaving_atom": 117}, {"atoms": "Si6–F9", "group": "F", "length_ang": 1.634, "bond_order": 0.57, "charge": -0.62, "hydrogen_bonds_accepted": 0, "angle_from_the_leaving_atom": 99}, {"atoms": "Si6–F10", "group": "F", "length_ang": 2.285, "bond_order": 0.18, "charge": -0.69, "hydrogen_bonds_accepted": 2, "angle_from_the_leaving_atom": 85}]}, {"point": "intermediate 1", "what": "an adduct", "molecules": "Si₂H₅O₆F₂⁻ + H₂O", "free_energy_at_25_C_kJ_per_mol": {"ωB97M-V": -48.4, "PBE0-D3(BJ)": -42.5, "r²SCAN-D4": -52.1, "LC-ωPBE-D3(BJ)": -39.1, "CCSD(T)": -48.1, "ωB97M-V in C-PCM": -48.8}, "energy_without_thermal_terms_by_ωB97M-V_kJ_per_mol": -114.5, "centre": "Si6", "centre's_charge": 1.95, "centre's_neighbours": [{"atoms": "Si6–O5", "group": "O(Si), which leaves", "length_ang": 1.672, "bond_order": 0.65, "charge": -1.03, "hydrogen_bonds_accepted": 0}, {"atoms": "Si6–O7", "group": "OH", "length_ang": 1.672, "bond_order": 0.71, "charge": -0.92, "hydrogen_bonds_accepted": 0, "angle_from_the_leaving_atom": 120}, {"atoms": "Si6–O8", "group": "OH", "length_ang": 1.688, "bond_order": 0.67, "charge": -0.89, "hydrogen_bonds_accepted": 1, "angle_from_the_leaving_atom": 117}, {"atoms": "Si6–F9", "group": "F", "length_ang": 1.705, "bond_order": 0.49, "charge": -0.66, "hydrogen_bonds_accepted": 0, "angle_from_the_leaving_atom": 91}, {"atoms": "Si6–F10", "group": "F", "length_ang": 1.746, "bond_order": 0.46, "charge": -0.65, "hydrogen_bonds_accepted": 0, "angle_from_the_leaving_atom": 91}]}, {"point": "saddle 2", "what": "Between the two ends of its descents, Si6–O5 breaks.", "unstable_mode_per_cm": "131i", "that_mode_mostly_changes": ["O5–Si6"], "free_energy_at_25_C_kJ_per_mol": {"ωB97M-V": 18.4, "PBE0-D3(BJ)": 20.9, "r²SCAN-D4": 9.7, "LC-ωPBE-D3(BJ)": 30.7, "CCSD(T)": 17.6, "ωB97M-V in C-PCM": 17.7}, "energy_without_thermal_terms_by_ωB97M-V_kJ_per_mol": -40.8, "centre": "Si6", "centre's_charge": 2.02, "centre's_neighbours": [{"atoms": "Si6–O5", "group": "O(Si), which leaves", "length_ang": 2.507, "bond_order": 0.14, "charge": -1.08, "hydrogen_bonds_accepted": 1}, {"atoms": "Si6–O7", "group": "OH", "length_ang": 1.612, "bond_order": 0.81, "charge": -0.93, "hydrogen_bonds_accepted": 0, "angle_from_the_leaving_atom": 85}, {"atoms": "Si6–O8", "group": "OH", "length_ang": 1.628, "bond_order": 0.77, "charge": -0.93, "hydrogen_bonds_accepted": 0, "angle_from_the_leaving_atom": 74}, {"atoms": "Si6–F9", "group": "F", "length_ang": 1.623, "bond_order": 0.59, "charge": -0.61, "hydrogen_bonds_accepted": 0, "angle_from_the_leaving_atom": 173}, {"atoms": "Si6–F10", "group": "F", "length_ang": 1.615, "bond_order": 0.6, "charge": -0.58, "hydrogen_bonds_accepted": 0, "angle_from_the_leaving_atom": 81}]}, {"point": "the products' complex", "molecules": "SiH₃O₃F₂⁻ + SiH₄O₄", "free_energy_at_25_C_kJ_per_mol": {"ωB97M-V": -42.6, "PBE0-D3(BJ)": -37.0, "r²SCAN-D4": -47.7, "LC-ωPBE-D3(BJ)": -32.5, "CCSD(T)": -43.0, "ωB97M-V in C-PCM": -42.9}, "energy_without_thermal_terms_by_ωB97M-V_kJ_per_mol": -110.4, "centre": "Si6", "centre's_charge": 1.95, "centre's_neighbours": [{"atoms": "Si6–O5", "group": "OH(Si), which leaves", "length_ang": 3.712, "bond_order": 0, "charge": -0.95, "hydrogen_bonds_accepted": 0}, {"atoms": "Si6–O7", "group": "OH", "length_ang": 1.687, "bond_order": 0.66, "charge": -0.89, "hydrogen_bonds_accepted": 1}, {"atoms": "Si6–O8", "group": "OH", "length_ang": 1.669, "bond_order": 0.72, "charge": -0.92, "hydrogen_bonds_accepted": 0}, {"atoms": "Si6–F9", "group": "F", "length_ang": 1.729, "bond_order": 0.46, "charge": -0.64, "hydrogen_bonds_accepted": 1}, {"atoms": "Si6–F10", "group": "F", "length_ang": 1.71, "bond_order": 0.49, "charge": -0.66, "hydrogen_bonds_accepted": 0}, {"atoms": "Si6–O11", "group": "OH", "length_ang": 1.687, "bond_order": 0.66, "charge": -0.89, "hydrogen_bonds_accepted": 1}]}], "barrier": {"at_25_C_kJ_per_mol": {"ωB97M-V": 66.8, "PBE0-D3(BJ)": 65.4, "r²SCAN-D4": 61.8, "LC-ωPBE-D3(BJ)": 69.8, "CCSD(T)": 65.6, "ωB97M-V in C-PCM": 66.5}, "range_over_the_methods_kJ_per_mol": 8.0, "that_range_as_percent_of_ωB97M-V's_barrier": 12, "by_ωB97M-V_it_runs": "from intermediate 1 to saddle 2", "its_parts_by_ωB97M-V_kJ_per_mol": {"energy_in_a_vacuum": 58.7, "the_continuum": 15.0, "zero_point_energy": -5.7, "thermal_enthalpy": 0.0, "minus_T_times_entropy": -1.2}, "the_same_rise_by_the_structures'_B3LYP-D4_kJ_per_mol": 60.7}, "rates": [{"celsius": 25, "barrier_by_ωB97M-V_kJ_per_mol": 66.8, "log10_of_the_rate_per_second_with_1_mol_per_L_of_etchant": {"ωB97M-V": 1.1, "PBE0-D3(BJ)": 1.3, "r²SCAN-D4": 2.0, "LC-ωPBE-D3(BJ)": 0.6, "CCSD(T)": 1.3, "ωB97M-V in C-PCM": 1.1}, "log10_of_the_dilute_rate_constant_from_the_separate_reactants_by_ωB97M-V_L_per_mol_s": 9.6}, {"celsius": 80, "barrier_by_ωB97M-V_kJ_per_mol": 66.7, "log10_of_the_rate_per_second_with_1_mol_per_L_of_etchant": {"ωB97M-V": 3.0, "PBE0-D3(BJ)": 3.1, "r²SCAN-D4": 3.7, "LC-ωPBE-D3(BJ)": 2.6, "CCSD(T)": 3.2, "ωB97M-V in C-PCM": 3.0}}], "net_reaction": {"about": "That bond's reaction with the neutral reagent, between separate molecules in the continuum with no explicit water, each at 1 mol/L but for water, which is pure. Against eight measured equilibria, ωB97M-V's net reactions are 28 kJ/mol (109%) too favourable for the four in which HF replaces a borate's OH, and 6 (47%) off on average for the rest. Against the NBS tables (Wagman et al., J. Phys. Chem. Ref. Data 11, Suppl. 2, 1982), ωB97M-V in SMD hydrates a lone HF 14 kJ/mol (43%) too weakly, and a water 4 kJ/mol (16%) too strongly, which by itself makes the side with HF too high.", "smiles": "F + O[Si](O)(O)O[Si](O)(O)F >> O[Si](O)(F)F + O[Si](O)(O)O", "free_energy_at_25_C_kJ_per_mol": {"ωB97M-V": -26.9, "PBE0-D3(BJ)": -25.4, "r²SCAN-D4": -29.9, "LC-ωPBE-D3(BJ)": -23.7, "CCSD(T)": -26.3, "ωB97M-V in C-PCM": -23.3}, "energy_without_thermal_terms_by_ωB97M-V_kJ_per_mol": -18.4}, "other_saddles_or_held_points": {"about": "These are the structures' own B3LYP-D4 energies, with no thermal terms, above the reactants' complex. None is on the paths above.", "list": [{"between": ["the products' complex", "an adduct"], "is_a_saddle": true, "energy_kJ_per_mol": 90.8, "changing_bonds_ang": ["O–H 1.50", "O–Si 2.25", "O–H 1.04"]}, {"between": ["intermediate 1", "an adduct"], "is_a_saddle": true, "energy_kJ_per_mol": 102.9, "changing_bonds_ang": ["O–H 1.56", "O–H 1.17", "O–H 1.04", "O–H 1.27"]}]}, "starts_in_the_search": 10199, "series": ["Si–OSi(OH)₃, with OH or F on the centre, in which what changes is the number of F groups on the centre", "M(OH)₂F–OM(OH)₃, in which what changes is the element M", "Si(OH)₂F–OSi(OH)₃ with each etchant"], "structures_ang": {"the separate cluster": ["O -1.373 -2.008 1.056", "Si -1.193 -0.834 -0.059", "O -0.459 -1.336 -1.431", "O -2.723 -0.322 -0.278", "O -0.245 0.373 0.488", "Si 1.176 1.127 0.499", "O 1.483 1.993 -0.837", "O 2.341 0.025 0.709", "F 1.125 2.130 1.755", "H -0.593 -2.498 1.358", "H -0.848 -2.066 -1.935", "H -2.898 0.391 -0.910", "H 0.929 2.752 -1.075", "H 3.277 0.275 0.660"], "the reactants' complex": ["O -1.799 1.331 -0.596", "Si -0.289 1.102 -1.162", "O -0.337 1.630 -2.704", "O 0.844 1.916 -0.320", "O 0.081 -0.499 -1.134", "Si 0.476 -1.814 -0.282", "O 1.283 -2.904 -1.181", "O 1.249 -1.470 1.085", "F -0.900 -2.588 0.042", "F 0.918 0.829 2.009", "O -1.700 0.789 2.050", "H -1.902 1.142 0.376", "H 0.455 1.542 -3.255", "H 0.973 1.586 0.618", "H 2.196 -2.713 -1.446", "H 1.140 -0.548 1.507", "H -1.978 -0.118 2.250", "H -0.709 0.785 2.143"], "saddle 1": ["O -0.876 0.460 2.126", "Si -1.322 0.822 0.601", "O -2.882 1.281 0.748", "O -0.439 2.039 -0.055", "O -1.197 -0.488 -0.371", "Si -0.166 -1.271 -1.364", "O 0.869 -2.336 -0.667", "O 0.254 -0.511 -2.757", "F -1.193 -2.365 -2.012", "F 1.384 0.207 -0.568", "O 1.773 -0.116 1.999", "H 1.764 0.029 1.015", "H -3.378 1.510 -0.052", "H 0.415 1.665 -0.379", "H 1.632 -1.911 -0.247", "H 0.927 0.172 -2.609", "H 2.351 0.574 2.357", "H 0.085 0.238 2.236"], "intermediate 1": ["O 1.774 1.016 -0.973", "Si 1.773 -0.250 0.056", "O 1.852 -1.707 -0.704", "O 3.177 -0.224 0.900", "O 0.482 -0.180 1.043", "Si -1.155 -0.497 0.916", "O -1.767 -1.960 1.448", "O -2.115 0.690 0.197", "F -1.439 0.160 2.464", "F -0.928 -1.162 -0.681", "O -0.621 2.055 -1.658", "H 0.900 1.402 -1.254", "H 0.985 -2.013 -1.020", "H 3.474 0.621 1.269", "H -1.774 -2.640 0.760", "H -2.486 1.316 0.835", "H -0.888 1.785 -2.550", "H -1.245 1.588 -1.050"], "saddle 2": ["O -1.365 -0.740 -2.552", "Si -0.874 -0.930 -0.980", "O 0.245 -2.136 -1.186", "O -2.146 -1.498 -0.073", "O -0.326 0.381 -0.277", "Si 0.785 0.296 1.970", "O 1.960 1.150 1.269", "O -0.707 0.901 2.216", "F 1.328 0.220 3.497", "F 0.824 -1.278 1.612", "O 1.510 1.865 -1.277", "H -2.070 -0.097 -2.713", "H 0.777 -2.325 -0.399", "H -2.569 -2.315 -0.375", "H 1.873 1.466 0.329", "H -1.136 0.946 1.334", "H 1.197 2.778 -1.360", "H 0.694 1.315 -1.035"], "the products' complex": ["O -0.030 -1.713 1.232", "Si -1.525 -1.355 0.677", "O -2.620 -2.281 1.465", "O -1.726 -1.806 -0.891", "O -1.893 0.220 0.914", "Si 1.316 1.152 -0.703", "O 1.918 -0.137 0.204", "O 2.005 1.583 -2.160", "F 0.266 0.025 -1.488", "F 2.344 2.260 0.098", "O -0.061 1.931 -0.117", "H 0.729 -1.174 0.890", "H -2.688 -2.202 2.427", "H -1.130 -1.320 -1.489", "H 2.593 0.120 0.850", "H 1.634 1.111 -2.919", "H -1.263 0.898 0.555", "H 0.131 2.688 0.455"]}, "run_times": ["search by a learned potential (OrbMol-v2) plus a model of solvation, 2 runs (14 to 18 atoms): 110 to 918 s each on 16 vCPUs (Intel Xeon).", "convergence of saddles, with the descents to their ends, by B3LYP-D4 in C-PCM water, in PySCF, 4 runs (18 atoms): 304 to 422 s each on 8 vCPUs (AMD EPYC).", "relaxation of the lowest candidates by B3LYP-D4 in C-PCM water, in PySCF, 5 runs (14 to 18 atoms): 32 to 283 s each on 8 vCPUs (AMD EPYC, Intel Xeon).", "vibrations by B3LYP-D4 in C-PCM water, in PySCF, 6 runs (14 to 18 atoms): 184 to 461 s each on 16 vCPUs (AMD EPYC, Intel Xeon).", "def2-TZVPD single points in PySCF, in four functionals in SMD water, and in ωB97M-V also in C-PCM and a vacuum, 12 runs (2 to 18 atoms): 11 to 592 s each on 4 vCPUs (AMD EPYC, Intel Xeon).", "search by a learned potential (OrbMol-v2) plus a model of solvation, 4 runs (2 to 9 atoms): 11 to 208 s each on 4 vCPUs (AMD EPYC).", "relaxation of the lowest candidates by B3LYP-D4 in C-PCM water, in PySCF, 4 runs (2 to 9 atoms): 12 to 57 s each on 4 vCPUs (AMD EPYC).", "vibrations by B3LYP-D4 in C-PCM water, in PySCF, 4 runs (2 to 9 atoms): 7 to 62 s each on 4 vCPUs (AMD EPYC)."]}